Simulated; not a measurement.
{"formula": "SnSe", "space_group": "Pnma", "property": "the elastic constants, and the bulk, shear and Young's moduli", "method": {"name": "small strains, starting from the crystal as relaxed in revPBE", "program": "our DFT code", "run_in": "revPBE", "as_run": ["Our DFT code strained the relaxed crystal, in revPBE."], "by_quantity": ["bulk modulus: revPBE, Hill's mean"], "in_general": "The cell is strained slightly along each independent direction, its atoms are relaxed, and the elastic constants are read from the stresses, in the ground state's own method and magnetic order. The moduli are Hill's means for a dense polycrystal at 0 K. They say how a perfect crystal gives at first, and nothing of when it yields or breaks. Our DFT code, VASP or ABINIT gives the forces and stresses, and our own scripts fit the constants to them. Outside our DFT code they also relax the atoms, and they correct VASP's stress for its cutoff."}, "notes": ["Our DFT code strained the relaxed crystal, in revPBE."], "caution": "Some of these results are doubtful; see the notes after them.", "structure": {"cell": {"a": 12.079, "b": 4.219, "c": 4.72}, "sites": [["Sn", "4c", 0.1249, 0.25, 0.127], ["Se", "4c", 0.3522, 0.25, 0.0213]], "relaxed_in": "revPBE", "starting_structure": "a calculated one from the Materials Project"}, "values": {"bulk_modulus_in_GPa": 14, "shear_modulus_in_GPa": 10, "Young's_modulus_in_GPa": 24}, "notes_on_the_results": {"notes": ["Elastic constants in GPa (atoms relaxed under strains of about 1%, x along a and y in the plane of a and b): C₁₁ = 18.5, C₁₂ = 1.9, C₁₃ = 5.8, C₂₂ = 54.3, C₂₃ = 19.7, C₃₃ = 18.2, C₄₄ = 21.0, C₅₅ = 10.2, C₆₆ = 7.9.", "A polycrystal, by Hill's mean: bulk modulus 14.1 GPa, shear modulus 10.1 GPa, Young's modulus 24.5 GPa, Poisson's ratio 0.21. The crystal is so anisotropic that the mean is only a rough guide, since Reuss's and Voigt's bounds put the shear modulus between 8.2 and 12.0 GPa."]}, "run_times": {"this_calculation": ["Our DFT code, revPBE relaxation in a fixed cell for the elastic constants, 7 runs (8 atoms, 240 k-points): from 4 s (1 step) to 27 s (5 steps) on 16 vCPUs, summing to 2.5 min."]}}